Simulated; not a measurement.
{"formula": "VSbO2F6", "space_group": "P-1", "property": "Seebeck coefficient against doping and temperature", "of": {"carriers": "holes"}, "method": {"name": "Boltzmann equation at a constant relaxation time, on HSE06's bands with spin–orbit coupling, as our own script fitted them to its levels and r²SCAN's", "program": "The DFT code and BoltzTraP2 26.3.1", "known_error": "In our only tests with gaps over 1 eV in r²SCAN, on three oxides and TiCoSb, whose gaps reach 2.2 eV, it fell short of all 14 measured coefficients, typically by a third."}, "notes": ["BoltzTraP2 interpolated the bands from 82 k-points that symmetry leaves distinct, and misses further points near the edges by about 1 meV.", "Each mass is that of one parabolic band with as many holes and the same conductivity or Seebeck coefficient.", "While one sign of carrier conducts, the coefficient depends on how the relaxation time changes with energy, and not on its length. The second set of values has scattering in proportion to the density of states, which in doped crystals missed measurements by more, nearly always falling short, and sometimes had the wrong sign.", "The highest power factor is sought among the dopings of 10¹⁷ to 10²¹ per cm³ that give the coefficient the carriers' own sign, and leave the Fermi level within 0.5 eV of the gap.", "Doping only moves the Fermi level in the static crystal's bands, which is crude at 10²¹ per cm³. Phonon drag and polarons are left out, and whether the crystal can be so doped or so heated isn't calculated.", "The remaining notes are on the crystal's structure and ground state.", "In our tests on thirteen oxides of pentavalent V, the gap in r²SCAN was from 13% narrower than the measured one to 30% wider, and more often wider."], "caution": "Some of these results are doubtful; see the notes after them.", "values": {"net_doping_per_cm3": [1e+18, 1e+19, 1e+20, 1e+21], "seebeck_coefficient_microvolt_per_K": {"300 K": [771, 573, 374, 166], "600 K": [776, 578, 378, 170], "900 K": [788, 589, 390, 185]}, "seebeck_coefficient_with_scattering_by_density_of_states_microvolt_per_K": {"300 K": [780, 581, 382, 174], "600 K": [780, 582, 382, 174], "900 K": [787, 589, 390, 183]}, "seebeck_coefficient_by_axis_microvolt_per_K": {"best conducting": {"300 K": [772, 573, 374, 166], "600 K": [775, 576, 377, 168], "900 K": [778, 580, 380, 173]}, "second": {"300 K": [773, 574, 376, 177], "600 K": [800, 602, 403, 201], "900 K": [902, 704, 508, 330]}, "third": {"300 K": [752, 554, 355, 153], "600 K": [801, 606, 408, 211], "900 K": [944, 746, 549, 354]}}, "conductivity_over_relaxation_time_1e18_per_ohm_m_s": {"300 K": [0.0022, 0.022, 0.21, 2.0], "600 K": [0.0014, 0.014, 0.14, 1.2], "900 K": [0.001, 0.01, 0.099, 0.89]}, "conductivity_over_relaxation_time_by_axis_1e18_per_ohm_m_s": {"best conducting": {"300 K": [0.0062, 0.062, 0.62, 5.8], "600 K": [0.004, 0.04, 0.39, 3.6], "900 K": [0.0028, 0.028, 0.28, 2.5]}, "second": {"300 K": [0.00017, 0.0017, 0.016, 0.15], "600 K": [0.00012, 0.0012, 0.012, 0.11], "900 K": [0.00011, 0.0011, 0.011, 0.11]}, "third": {"300 K": [0.00012, 0.0012, 0.012, 0.1], "600 K": [7.4e-05, 0.00075, 0.0074, 0.067], "900 K": [8.3e-05, 0.00083, 0.0083, 0.082]}}, "fermi_level_below_the_valence_band_top_eV": {"300 K": [-0.2, -0.14, -0.08, -0.01], "600 K": [-0.42, -0.3, -0.18, -0.05], "900 K": [-0.65, -0.47, -0.29, -0.1]}, "conductivity_mass_in_electron_masses": {"300 K": [13, 13, 13, 14], "600 K": [20, 20, 20, 23], "900 K": [28, 28, 28, 32]}, "seebeck_mass_in_electron_masses": {"300 K": [8.6, 8.6, 8.5, 7.1], "600 K": [4.5, 4.5, 4.4, 3.7], "900 K": [3.2, 3.2, 3.2, 2.8]}, "highest_power_factor_over_relaxation_time_1e10_W_per_m_K2_s": {"300 K": 5.7, "600 K": 3.8, "900 K": 3.1}, "doping_at_that_power_factor_per_cm3": {"300 K": 7e+20, "600 K": 7e+20, "900 K": 8e+20}, "seebeck_coefficient_at_that_power_factor_microvolt_per_K": {"300 K": 199, "600 K": 203, "900 K": 206}, "gap_of_these_bands_eV": 4.78}, "structure": {"cell": {"a": 5.611, "b": 6.834, "c": 7.135, "alpha": 93.02, "beta": 69.89, "gamma": 90.18}, "sites": [["V", "2i", 0.1715, 0.2067, 0.2226], ["Sb", "2i", 0.3907, 0.7528, 0.2549], ["O", "2i", 0.1451, 0.9641, 0.2601], ["O", "2i", 0.4543, 0.2215, 0.0411], ["F", "2i", 0.0306, 0.7488, 0.9042], ["F", "2i", 0.166, 0.5658, 0.2039], ["F", "2i", 0.2228, 0.7391, 0.5359], ["F", "2i", 0.2333, 0.3024, 0.4296], ["F", "2i", 0.3898, 0.0537, 0.7089], ["F", "2i", 0.3784, 0.4459, 0.7571]], "relaxed_in": "r²SCAN+rVV10", "starting_structure": "a calculated one from the Open Quantum Materials Database"}, "ground_state": {"method": "r²SCAN+rVV10", "program": "dft", "energy_above_hull_meV_per_atom": 0, "magnetic_order": "none"}, "notes_on_the_results": {"notes": ["The holes are so heavy that they may hop rather than move in bands, which the calculation assumes.", "The bands are r²SCAN's, corrected by a fit to HSE06's own levels at 40 k-points. Near the edges the fit misses a point that is left out of it by about 3 meV, on average.", "The bands have a gap of 4.78 eV, against a gap of 3.55 eV in r²SCAN with spin–orbit coupling.", "Within 0.3 eV of their top, the valence bands have maxima at the zone-boundary point k = (0, 0, 0.5) (one valley). Here k is in the reciprocal axes of the conventional cell. Valleys with a barrier of under 15 meV between them count as one.", "The values without an axis are for grains of all orientations side by side. In so low a symmetry the axes are the conductivity's principal ones, which are found anew at each doping and temperature. It can conduct under 5% as well along the second and along the third as it does at best, so the coefficient there is of little use.", "The remaining notes are on the crystal's structure and ground state.", "The crystal's relaxation moved far from the starting structure."]}, "run_times": {"this_property": ["r²SCAN single point (20 atoms, 36 k-points): 14 s on 4 vCPUs (AMD EPYC).", "r²SCAN single point (20 atoms, 160 k-points): 22 s on 16 vCPUs (AMD EPYC).", "r²SCAN single point with band energies, 2 runs (20 atoms, 36 k-points): 8 s (bands at 67 k-points) and 14 s (bands at 156 k-points) on 16 vCPUs (AMD EPYC).", "r²SCAN+SOC single point with band energies, 4 runs (20 atoms, 36 k-points): from 19 s (bands at 4 k-points) to 60 s (bands at 82 k-points) on 16 vCPUs (Intel Xeon), summing to 2.6 min.", "Gaussian-process model of a hybrid's correction to the bands, 3 runs: 2 s each on 4 vCPUs (AMD EPYC), summing to 6 s.", "HSE06+SOC single point with band energies, 3 runs (20 atoms, 18 k-points, light settings): from 1.8 min (bands at 9 k-points) to 3.3 min (bands at 12 k-points) on 16 vCPUs (Intel Xeon), summing to 7.3 min.", "BoltzTraP2, band interpolation and Boltzmann transport (20 atoms, 15 bands, 82 irreducible k-points): 5 s on 4 vCPUs (AMD EPYC).", "BoltzTraP2, band interpolation and search for valleys (20 atoms, 15 bands, 82 irreducible k-points): 2 s on 4 vCPUs (AMD EPYC).", "Together these used 2.9 vCPU-hours."]}}